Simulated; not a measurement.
{"formula": "PrHg", "space_group": "Pm-3m", "property": "phonon spectrum", "method": {"name": "harmonic phonons by finite displacements in r²SCAN", "program": "Our DFT code for the forces and phonopy 4.13 for the interpolation, with our own scripts for the force constants and sums", "known_error": "In our tests on crystals that r²SCAN makes magnetic metals, the highest optical frequency at Γ, without any longitudinal shift, was typically 4% from the measured one and at worst 19% (12 crystals), but it gave a stable ferromagnet (hcp Co) a large imaginary mode in two programs."}, "notes": ["The force constants are from frozen waves at 6 distinct wavevectors, on a superlattice that is at least 13 Å across.", "The electrons are smeared by 0.15 eV, which weakens any anomaly that comes from the Fermi surface.", "The sums over the modes are given whether or not the crystal survives to each temperature, and leave out anharmonicity, thermal expansion, the electrons' part and the spins' part.", "The sums also lack the part of the 4f electrons that are held in the core.", "The k-points can move a metal's low modes far: in our tests a denser mesh raised one by half in one metal, and made a large imaginary one real in another.", "The spectrum is that of this magnetic state, and weak moments that the real metal lacks could hide an instability.", "An instability that the Fermi surface causes between the calculated wavevectors could be missed, as could a weak one to a uniform strain.", "The Debye temperature is that of a Debye spectrum with the same mean frequency, and can lie far from the usual one, which rests on the sound waves.", "The dispersion's lines are in the reciprocal axes of the conventional cell, and run from Γ up to the wave that doubles the primitive cell. A point with * is interpolated, which is least sure for the lowest branches, and can make a real mode imaginary.", "Our tests of these vibrations against measurement had no crystal with a partly filled 4f shell in the core.", "The values leave out spin–orbit coupling.", "The remaining notes are on the crystal's structure and ground state.", "Pr is calculated as trivalent, with its 4f electrons held in the core, so their moment and levels are left out. Its PAW file is pslibrary's, regenerated with an added f projector that was set by agreement with VASP.", "The ground state's values with spin–orbit coupling are our DFT code's without it, plus the changes that VASP finds in r²SCAN, since our DFT code can't add it with our PAW files that hold 4f electrons in the core.", "r²SCAN can give a metal moments that are too large, or that the real one lacks, and can choose the wrong order."], "values": {"has_imaginary_modes": false, "highest_frequency_cm-1": 117, "optical_frequencies_at_gamma_cm-1": [79, 79, 79], "frequencies_at_zone_boundary_cm-1": {"M": [23, 23, 51, 53, 117, 117], "X": [54, 54, 60, 72, 72, 111], "R": [58, 58, 58, 113, 113, 113]}, "dispersion_cm-1": {"(ζ, 0, 0)": {"ζ = 0": [0, 0, 0, 79, 79, 79], "ζ = 1/8*": [18, 18, 28, 78, 78, 82], "ζ = 1/4*": [35, 35, 50, 75, 75, 91], "ζ = 3/8*": [48, 48, 59, 73, 73, 104], "ζ = 1/2": [54, 54, 60, 72, 72, 111]}, "(ζ, ζ, 0)": {"ζ = 0": [0, 0, 0, 79, 79, 79], "ζ = 1/8*": [15, 24, 42, 76, 78, 83], "ζ = 1/4": [25, 41, 58, 69, 89, 96], "ζ = 3/8*": [25, 40, 49, 58, 110, 110], "ζ = 1/2": [23, 23, 51, 53, 117, 117]}, "(ζ, ζ, ζ)": {"ζ = 0": [0, 0, 0, 79, 79, 79], "ζ = 1/8*": [23, 23, 50, 74, 82, 82], "ζ = 1/4*": [42, 42, 49, 88, 92, 92], "ζ = 3/8*": [46, 53, 53, 105, 107, 107], "ζ = 1/2": [58, 58, 58, 113, 113, 113]}}, "density_of_states": {"bin_width_cm-1": 10, "percent_of_modes": [0, 1, 9, 10, 13, 19, 4, 11, 8, 8, 10, 9]}, "mean_frequency_cm-1": 67, "mean_frequency_by_element_cm-1": {"Pr": 83, "Hg": 52}, "debye_temperature_of_the_mean_frequency_K": 129, "widest_gap_cm-1": 0, "zero_point_energy_meV_per_atom": 12.5, "vibrational_free_energy_meV_per_atom": {"50 K": 9, "100 K": -2, "200 K": -42, "298 K": -94, "600 K": -298, "1000 K": -630}, "vibrational_entropy_J_per_K_mol_atoms": {"50 K": 14.9, "100 K": 29.4, "200 K": 45.8, "298 K": 55.6, "600 K": 73.0, "1000 K": 85.7}, "isochoric_heat_capacity_J_per_K_mol_atoms": {"50 K": 18.2, "100 K": 22.8, "200 K": 24.4, "298 K": 24.7, "600 K": 24.9, "1000 K": 24.9}, "isochoric_specific_heat_at_298_K_J_per_g_K": 0.145, "mean_on_site_force_constant_N_per_m": {"Pr": 62, "Hg": 37}, "rms_displacement_along_one_axis_at_298_K_Å": {"Pr": 0.122, "Hg": 0.145}, "rms_displacement_along_one_axis_at_0_K_Å": {"Pr": 0.042, "Hg": 0.043}}, "structure": {"cell": {"a": 3.843}, "sites": [["Pr", "1a", 0, 0, 0], ["Hg", "1b", 0.5, 0.5, 0.5]], "relaxed_in": "r²SCAN", "starting_structure": "a measured one from the Crystallography Open Database"}, "ground_state": {"method": "r²SCAN", "program": "our DFT code", "energy_above_hull_meV_per_atom": 0, "magnetic_order_without_4f_moments": "ferromagnetic"}, "notes_on_the_results": {"notes": ["The zone's boundary is listed only where a wave doubles the cell. The softest mode there has 82% of its kinetic energy on Hg and 18% on Pr. Hg moves furthest.", "The spectrum has no gap wider than 6 cm⁻¹.", "The forces are those of its calculated ferromagnetic order at 0 K."]}, "run_times": {"this_property": ["Our DFT code, r²SCAN single point (2 atoms, 4,000 k-points, spin-polarised): 9 s on 4 vCPUs (AMD EPYC).", "Our DFT code, r²SCAN single point, 7 runs (spin-polarised): from 41 s (4 atoms, 2,000 k-points) to 3.0 min (8 atoms, 1,000 k-points) on 16 vCPUs, summing to 11 min.", "phonopy, phonon spectrum and thermal properties from given force constants (2 atoms): 2 s on 4 vCPUs (AMD EPYC).", "phonopy, phonon density of states from given force constants (2 atoms): 2 s on 4 vCPUs (AMD EPYC).", "phonopy, phonon dispersion from given force constants (2 atoms): 2 s on 4 vCPUs (AMD EPYC).", "Together these used 3.0 vCPU-hours."]}}